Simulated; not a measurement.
{"formula": "Hf6Zr2Mn", "space_group": "P-62m", "property": "relaxed structure and formation energy", "method": {"name": "r²SCAN", "program": "dft", "known_error": "On magnetic metals in our tests, it missed measured formation enthalpies by 0.08 eV per atom and volumes by 2% on average. Its competing phases and elements may have used any of our builds. Put on one zero, their energies agreed within 0.13 meV per atom in nine of ten, but about one magnetic run in fifty ended in another state."}, "notes": ["A learned potential took the relaxation's first steps, and DFT finished it. No distortion of lower symmetry was looked for, except any that an order of spins or orbitals brings, so the crystal may be unstable against one.", "The values with spin–orbit coupling rest on a further run, with no atom moved and the spins started along c. All the others leave it out.", "The hull is built from a list of measured and predicted phases of these elements, in the same method. Most of those were relaxed by a learned potential and then loosely by DFT, which in a few left the potential's cell as it was.", "In our tests the cohesive energies of 22 transition metals missed by 0.4 eV per atom on average, and a compound carries its elements' errors in proportion.", "The states at the Fermi level are averaged over about 0.1 eV.", "A label such as Hf1 counts that element's sites, in the structure's order.", "The formation energy is relative to hcp Hf, ω-Zr (lower in r²SCAN than its usual form) and antiferromagnetic δ-Mn (lower in r²SCAN than its usual form).", "Our list of phases has no other structure of this formula, so none was compared.", "r²SCAN can give a metal moments that are too large, or that the real one lacks, and can choose the wrong order."], "caution": "Some of these results are doubtful; see the notes after them.", "values": {"formation_energy_eV_per_atom": 0.037, "energy_above_hull_meV_per_atom": 79, "cohesive_energy_eV_per_atom": 5.83, "band_gap_eV": 0.0, "states_at_fermi_level_per_eV_per_atom": 0.78, "unenhanced_sommerfeld_coefficient_mJ_per_K2_per_mol_of_atoms": 1.83, "density_g_per_cm3": 11.1, "volume_Å3_per_atom": 21.74, "magnetic_order": "antiferromagnetic", "kind_of_order_is_decided_in_this_method": false, "net_moment_μB_per_formula_unit": 0.0, "formation_energy_with_spin_orbit_eV_per_atom": 0.034, "band_gap_with_spin_orbit_eV": 0.0, "states_at_fermi_level_with_spin_orbit_per_eV_per_atom": 0.81, "dimensions_of_bonding": 3, "is_polar": false, "nearest_neighbours_Å": {"Hf–Mn": 2.92, "Hf–Zr": 3.02}, "neighbours": {"Hf1": "2 Mn at 2.92 Å, 2 Zr at 3.02 Å and 8 Hf (2 at 3.16, 4 at 3.18 and 2 at 3.40 Å) [anticuboctahedron]", "Hf2": "1 Mn at 2.99 Å, 4 Zr at 3.16 Å and 8 Hf (2 at 3.16, 4 at 3.18 and 2 at 3.40 Å)", "Zr": "9 Hf (3 at 3.02 and 6 at 3.16 Å) and 2 Zr at 3.16 Å", "Mn": "9 Hf (6 at 2.92 and 3 at 2.99 Å) and 2 Mn at 3.16 Å"}, "lowest_mixture_of_other_formulas": [{"formula": "Hf", "share_of_atoms": 0.5}, {"formula": "HfZr2", "space_group": "P6/mmm", "share_of_atoms": 0.333, "formation_energy_eV_per_atom": -0.03, "structure_is_from": "OQMD"}, {"formula": "HfMn2", "space_group": "P6_3/mmc", "share_of_atoms": 0.167, "formation_energy_eV_per_atom": -0.192, "structure_is_from": "the Materials Project"}], "energy_above_that_mixture_meV_per_atom": 79}, "structure": {"cell": {"a": 8.452, "c": 3.163}, "sites": [["Hf", "3f", 0.29, 0, 0], ["Hf", "3g", 0.6468, 0, 0.5], ["Zr", "2c", "1/3", "2/3", 0], ["Mn", "1b", 0, 0, 0.5]], "relaxed_in": "r²SCAN", "before_relaxation": {"source": "a calculated one from the Alexandria database", "space_group": "P-62m", "cell": {"a": 8.268, "c": 3.253}, "sites": [["Hf", "3f", 0.2486, 0, 0], ["Hf", "3g", 0.6271, 0, 0.5], ["Zr", "2c", "1/3", "2/3", 0], ["Mn", "1b", 0, 0, 0.5]]}}, "notes_on_the_results": {"notes": ["The magnetic order is undecided, since the lowest states are too close to rank with confidence.", "In its magnetic order, a distortion shifts atoms by up to 0.08 Å, which is averaged out in the structure that is given."]}, "run_times": {"relaxation_and_ground_state": ["The learned potential PET-OMat, first guess at the structure, which DFT may not use (9 atoms): 9 s on 4 vCPUs (Intel Xeon).", "r²SCAN single point, 8 runs (9 atoms, spin-polarised): from 28 s (63 k-points) to 2.2 min (576 k-points) on 4 vCPUs (Intel Xeon), summing to 8.5 min.", "r²SCAN single point, 10 runs (spin-polarised): from 14 s (9 atoms, 768 k-points, light settings) to 4.5 min (36 atoms, 192 k-points, light settings) on 16 vCPUs, summing to 17 min.", "r²SCAN relaxation, 2 runs (spin-polarised): 37 s (9 atoms, 300 k-points, 11 steps) and 2.0 min (36 atoms, 75 k-points, 6 steps) on 16 vCPUs (AMD EPYC).", "r²SCAN single point with band energies (36 atoms, 144 k-points, bands at 48 k-points, spin-polarised): 5.3 min on 16 vCPUs (Intel Xeon).", "r²SCAN single point with density of states (36 atoms, 48 k-points, 384-point k-mesh for the density of states, spin-polarised): 3.2 min on 16 vCPUs (Intel Xeon).", "r²SCAN+SOC single point with density of states (36 atoms, 48 k-points, 384-point k-mesh for the density of states): 3.8 min on 16 vCPUs (AMD EPYC).", "Together these used 9.2 vCPU-hours."]}}